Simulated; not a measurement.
{"material": "amorphous H₅₀Si₅₀ at 2.073 g/cm³", "nominal_atomic_percent": {"H": 50.0, "Si": 50.0}, "how_its_cells_were_made": "Learned potentials (NEPs) cooled 6 melts of about 152 atoms (starting temperature 1700 to 1900 K) at 3.9 to 250 K/ps, at the stated density. Of several coolings of each, the amorphous one of lowest energy was annealed by the learned potential PET-MAD. The amorphous ones were 6 from NEP89. VASP, in r²SCAN+rVV10 without spin, then relaxed each glass's atoms at 0 K. Springs hindered gas molecules from forming while it was hot. The density is an input. So fast a quench leaves far more dangling bonds than a real film has, and the composition may really crystallise or unmix.", "remarks": ["Some of these results are doubtful; see the notes after them."], "cell": "Number 5 of 6. One cell's values scatter about the glass's.", "atoms_in_the_cell": {"H": 76, "Si": 76}, "structure": {"method": "A learned potential's quench, last relaxed in r²SCAN+rVV10 by our DFT code.", "cubic_cell_side_angstrom": 12.099, "positions_angstrom": {"H": [[1.37, 11.42, 4.5], [11.49, 9.05, 9.76], [1.19, 6.65, 7.85], [3.45, 6.11, 1.12], [2.68, 11.05, 6.36], [0.18, 5.19, 9.48], [7.01, 7.73, 7.22], [10.61, 5.32, 4.82], [3.22, 2.41, 8.49], [1.59, 9.51, 6.81], [9.95, 9.56, 11.89], [12.1, 10.04, 3.43], [2.47, 0.32, 8.64], [11.02, 5.43, 7.72], [7.73, 6.56, 4.09], [4.37, 6.15, 9.41], [10.89, 7.36, 4.68], [7.07, 3.47, 11.63], [2.28, 8.22, 8.97], [0.09, 5.78, 5.85], [2.55, 7.19, 2.56], [9.01, 6.62, 7.47], [3.16, 0.3, 12.05], [0.86, 10.72, 8.18], [4.3, 0.71, 10.07], [5.57, 5.88, 7.63], [0.52, 8.35, 12.1], [10.25, 7.03, 0.72], [8.65, 8.59, 1.68], [8.88, 5.53, 2.18], [5.26, 6.11, 2.55], [0.13, 6.2, 11.87], [3.68, 0.98, 2.04], [4.6, 1.02, 8.25], [2.79, 3.57, 6.52], [7.13, 6.33, 6.41], [5.42, 7.03, 4.42], [3.6, 9.38, 7.37], [0.69, 11.98, 6.55], [1.18, 6.29, 4.18], [1.95, 0.94, 2.94], [6.83, 8.03, 2.88], [9.58, 6.89, 3.13], [1.8, 8.94, 4.51], [9.66, 10.55, 1.34], [11.75, 5.63, 2.18], [0.81, 7.43, 10.07], [1.98, 1.58, 0.85], [11.57, 11.03, 5.07], [3.76, 10.88, 1.45], [0.04, 10.47, 11.63], [0.54, 7.96, 2.47], [5.83, 4.51, 9.91], [1.06, 4.17, 11.16], [6.29, 1.91, 10.01], [5.05, 3.38, 8.09], [0.57, 3.01, 9.4], [4.76, 2.89, 10.08], [3.34, 5.01, 7.62], [4.18, 8.36, 5.76], [9.91, 1.02, 5.32], [2.94, 9.36, 3.07], [4.51, 8.12, 2.35], [5.6, 9.25, 0.63], [7.15, 4.38, 7.6], [3.75, 7.39, 7.71], [8.25, 6.93, 0.39], [2.3, 9.48, 10.99], [2.49, 2.52, 10.7], [11.66, 9.8, 1.16], [7.64, 10.07, 0.31], [2.34, 7.29, 6.16], [4.99, 11.68, 3.35], [2.31, 5.1, 5.67], [4.14, 10.54, 11.09], [0.99, 4.34, 7.55]], "Si": [[3.3, 9.28, 8.81], [8.02, 10.23, 8.04], [4.9, 1.77, 1.79], [5.73, 4.24, 4.92], [6.15, 0.29, 0.6], [9.55, 4.49, 5.45], [11.71, 2.25, 8.55], [1.46, 8.41, 5.85], [3.62, 3.47, 10.8], [2.92, 2.21, 7.06], [7.56, 5.61, 5.21], [5.38, 8.89, 9.63], [5.13, 9.36, 5.21], [6.94, 6.44, 12.02], [9.39, 1.18, 6.72], [7.04, 5.35, 9.95], [7.6, 1.37, 4.62], [6.02, 11.05, 2.47], [10.03, 11.32, 7.78], [3.97, 1.33, 5.19], [2.4, 4.02, 2.4], [2.29, 2.19, 3.85], [3.21, 5.66, 10.18], [6.1, 3.46, 7.06], [8.64, 10.01, 11.31], [11.52, 0.69, 2.11], [4.07, 11.28, 5.91], [4.18, 6.12, 7.13], [4.38, 11.99, 11.29], [7.2, 9.14, 6.2], [8.46, 8.56, 9.59], [8.75, 0.09, 10.41], [10.47, 6.81, 7.72], [5.62, 2.22, 3.91], [0.79, 1.33, 6.81], [9.45, 8.34, 2.9], [12.06, 3.43, 11.83], [8.32, 1.03, 0.33], [1.09, 11.55, 3.05], [6.4, 10.97, 9.5], [2.55, 10.15, 1.88], [0.38, 2.66, 5.02], [4.37, 6.06, 4.86], [7.05, 1.34, 6.99], [11.6, 9.02, 2.41], [0.11, 4.24, 1.89], [7.6, 1.77, 9.32], [1.19, 6.25, 9.27], [3.43, 7.0, 12.06], [8.33, 3.3, 0.31], [5.38, 11.97, 7.7], [1.94, 11.12, 9.12], [10.04, 4.23, 11.14], [10.89, 0.35, 9.61], [9.45, 11.9, 1.89], [8.72, 3.85, 9.3], [8.78, 9.66, 4.68], [11.34, 7.99, 5.95], [0.65, 1.29, 0.25], [4.2, 3.74, 0.93], [0.54, 11.64, 10.87], [0.97, 4.62, 6.09], [1.94, 8.72, 0.11], [6.77, 7.27, 8.74], [9.98, 3.34, 7.43], [11.13, 2.67, 3.2], [5.41, 8.13, 11.77], [8.96, 3.01, 3.82], [2.49, 6.07, 3.52], [5.92, 5.19, 1.59], [5.61, 8.86, 3.0], [10.66, 10.19, 5.89], [10.78, 6.42, 11.58], [7.98, 11.49, 3.6], [10.61, 7.86, 9.76], [7.96, 4.37, 2.28]]}}, "density": {"method": "It's an input.", "g_per_cm3": 2.07}, "pressure": {"method": "The static pressure at that density, in r²SCAN+rVV10 by our DFT code.", "known_error": "It was within 1.5 GPa of VASP's in 19 films. It depends on the quench, and isn't a prediction of a deposited film's stress.", "gpa": 8.9}, "thermal_conductivity": {"method": "Calculated by the harmonic theory of Allen and Feldman, in r²SCAN+rVV10 without spin, by our plane-wave PAW DFT code. That relaxed the cell's atoms again at its volume, to 0.003 eV/Å, and found its force constants by perturbation theory, at 500 eV and the k-point (¼, ¼, ¼). They were interpolated to 4×4×4 wavevectors. The long-ranged forces of the Born charges are left out in this cell, where the filled and empty levels at that k-point, which may be a defect's, lie within 0.5 eV, and the levels there are smeared by 0.05 eV. A mode's diffusivity sums its couplings to the others by the heat flux, and we gave that sum's delta function a Gaussian's standard deviation of 1.2 meV, which is four spacings of the lower half of the modes. The modes have Bose–Einstein statistics, and the structure is frozen at every temperature. Anharmonicity, the long free paths of sound waves, any electrons' heat and a film's interfaces are left out.", "known_error": "It failed its check, and can read far too low. For 17 films of silicon nitride, silicon and carbon at room temperature, it gave a median 0.7 of the measured value, and 0.4 to 1.0 for eight in ten. It told them apart no better than one constant does. Hydrogenated silicon came out at a third of the measured value, and a bulk diamond-like carbon at under a tenth. Three carbon films read 0.8 to 1.5 at room temperature, and 0.4 to 0.9 at 100 K.", "at_300_k_w_per_m_k": 0.576, "along_x_y_and_z_at_300_k_w_per_m_k": [0.555, 0.569, 0.603], "by_temperature_w_per_m_k": {"100 K": 0.341, "150 K": 0.431, "200 K": 0.495, "250 K": 0.542, "300 K": 0.576, "400 K": 0.619, "500 K": 0.644, "600 K": 0.659}}, "notes_on_the_results": {"remarks": ["The cells together hold free molecules, which a real film might lose: 1 H6Si2."]}, "run_times": ["r²SCAN+rVV10 relaxation, perturbation theory and Allen–Feldman sums in our DFT code (152 atoms): 2,276 s on 16 vCPUs (AMD EPYC)."]}